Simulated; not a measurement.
{"formula": "KLiGa2Br8", "space_group": "R-3", "property": "refractive index and optical absorption", "method": {"name": "r²SCAN+rVV10 by independent particles, moved to HSE06's gap, without excitons, local fields, phonons or spin–orbit coupling", "program": "dft", "known_error": "In our tests on 54 crystals with direct gaps over 1.2 eV, it missed the refractive index measured below the gap by 3% on average, while Abbe numbers were about a quarter too high, and absorption near the edge was often only half the measured."}, "notes": ["The onsets rest on HSE06's gap, which is too narrow in such halides, and leave out excitons, which lower a real edge and so take back part of that error. In our tests on five, that gap lay from 1.5 eV under the measured edge of absorption to 0.3 above it.", "The remaining notes are on the crystal's structure and ground state.", "The gap of a halide in r²SCAN+rVV10 is typically 25 to 35% too narrow, by our tests."], "caution": "Some of these results are doubtful; see the notes after them.", "values": {"refractive_index_at_long_wavelengths": 1.84, "electronic_permittivity": 3.4, "refractive_index_at_589_nm": 1.89, "refractive_index_at_589_nm_by_polarisation": {"across c": 1.89, "along c": 1.87}, "birefringence_at_long_wavelengths": 0.02, "birefringence_at_589_nm": 0.023, "abbe_number": 29, "onset_of_direct_absorption_at_1_per_μm_eV": 4.77, "onset_above_band_gap_eV": 0.01, "onset_of_direct_absorption_at_10_per_μm_eV": 5.15, "direct_absorption_at_589_nm_per_μm": 0, "efficiency_of_an_ideal_solar_cell_0.5_μm_thick_by_direct_absorption_percent": 0.0}, "structure": {"cell": {"a": 6.595, "c": 28.147}, "sites": [["K", "3a", 0, 0, 0], ["Li", "3b", 0, 0, 0.5], ["Ga", "6c", 0, 0, 0.2488], ["Br", "6c", 0, 0, 0.3316], ["Br", "18f", -0.0006, 0.323, 0.8907]], "relaxed_in": "r²SCAN+rVV10", "starting_structure": "a calculated one from the Alexandria database"}, "ground_state": {"method": "r²SCAN+rVV10", "program": "dft", "energy_above_hull_meV_per_atom": 12, "magnetic_order": "none"}, "notes_on_the_results": {"notes": ["Every transition is moved up by 0.71 eV, which makes the least direct gap 4.76 eV, as in HSE06. That is also its band gap.", "The transition across r²SCAN+rVV10's least direct gap, at Γ, is allowed: its Kane energy 2|p|²/m is 4.60 eV, as a mean over polarisations (6.9 across c and 0.00 along c). That is summed over the 2 transitions within about 0.03 eV of the lowest. Another strong transition lies only 0.13 eV higher, and isn't counted.", "Some polarisation reaches 1 per μm at 4.76 eV, and at 4.89 eV all of them do, a spread of 0.13 eV. By axis, it is first reached at 4.76 eV across c and 4.89 eV along c.", "Up to 12 eV, the mean ε₂, smoothed by 0.1 eV, has peaks of 2.3 at 5.4 eV, 2.4 at 6.1 eV, 6.6 at 8.2 eV and 4.6 at 10.4 eV.", "Spin–orbit coupling, which is left out, narrows the least direct gap by 0.17 eV, and may move the onsets by as much."]}, "run_times": {"this_property": ["HSE06 single point with band energies (12 atoms, 25 k-points, bands at 6 k-points): 28 s on 16 vCPUs (Intel Xeon).", "r²SCAN+rVV10 single point with independent-particle optics (12 atoms, 49 k-points, 110 bands, k·p interpolation between the k-points): 45 s on 4 vCPUs (Intel Xeon).", "r²SCAN+rVV10 single point with independent-particle optics (12 atoms, 49 k-points, 1 k-point for the optics, 31 empty bands): 38 s on 4 vCPUs (Intel Xeon).", "Together these used 13 vCPU-minutes."]}}